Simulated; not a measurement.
{"formula": "Tb5Mn2O12", "space_group": "C2/m", "property": "band gap", "method": {"name": "HSE06, without phonons or spin–orbit coupling", "program": "our DFT code", "known_error": "In our tests on 44 magnetic insulators of 3d metals, HSE06 missed the measured gap, mostly an edge of absorption, by 0.7 eV on average, and was usually too wide."}, "notes": ["The least direct gap is taken within one spin.", "Real 4f levels can lie within the gap, and absorb light below it.", "HSE06 can hold up moments and open a false gap in a compound that is really a metal, as many with one d electron or a mixed valence are.", "Coordinates of k are in the reciprocal axes of the conventional cell.", "The remaining notes are on the crystal's structure and ground state.", "Tb is calculated as trivalent, with its 4f electrons held in the core, so their moment and levels are left out. Its PAW file is pslibrary's, regenerated with an added f projector that was set by agreement with VASP.", "r²SCAN+U can choose the wrong magnetic order, or give one to a crystal that really has none."], "caution": "The crystal's structure or ground state is in some doubt; see the notes after the results.", "values": {"band_gap_eV": 0.19, "gap_type": "indirect, but nearly direct", "valence_top_at": "zone-boundary point k = (0, 0, 0.5)", "conduction_bottom_at": "zone-boundary point k = (1, 0, 0)", "least_direct_gap_eV": 0.21, "least_direct_gap_at": "zone-boundary point k = (1, 0, 0)", "sizes_of_the_largest_moments_within_atomic_spheres_μB": {"Mn": 2.6, "O": 0.28}}, "structure": {"cell": {"a": 12.295, "b": 5.72, "c": 7.222, "beta": 107.09}, "sites": [["Tb", "2a", 0, 0, 0], ["Tb", "4i", 0.306, 0, 0.1438], ["Tb", "4i", 0.3077, 0, 0.6647], ["Mn", "4h", 0, 0.2448, 0.5], ["O", "4i", 0.0003, 0, 0.6756], ["O", "4i", 0.5001, 0, 0.323], ["O", "8j", 0.153, 0.2494, 0.0757], ["O", "8j", 0.1592, 0.2586, 0.5793]], "relaxed_in": "r²SCAN+U (U = 1.7 eV on Mn)", "starting_structure": "a guess, made by putting other elements into another crystal's structure, and relaxing or resizing it with learned potentials"}, "ground_state": {"method": "r²SCAN+U", "program": "our DFT code", "energy_above_hull_meV_per_atom": 4, "band_gap_eV": 0.0, "magnetic_order_without_4f_moments": "ferromagnetic"}, "notes_on_the_results": {"notes": ["Both edges belong to the majority spin.", "The remaining notes are on the crystal's structure and ground state.", "The crystal comes out as a metal with its U, which suits insulators: a U favours moments, and an order of charges or orbitals that would open a gap can be missed."]}, "run_times": {"this_property": ["Our DFT code, HSE06 single point with band energies, 3 runs (19 atoms, 75 k-points, spin-polarised): from 6.5 min (bands at 5 k-points) to 40 min (bands at 12 k-points) on 16 vCPUs, summing to 73 min.", "Our DFT code, PBEsol+U single point, 6 runs (19 atoms, 15 k-points, spin-polarised): 10 to 50 s each on 4 vCPUs (Intel Xeon), summing to 2.4 min.", "Our DFT code, PBEsol+U search for the lowest filling of the orbitals (19 atoms, 15 k-points, spin-polarised, light settings): 11 s on 4 vCPUs (Intel Xeon).", "Together these used 20 vCPU-hours."]}}